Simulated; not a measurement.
{"material": "AgTa₀.₅Nb₀.₅O₃/BaGeO₃ on BaGeO₃(001)", "family": "junctions of perovskite oxides", "design": {"substrate": "BaGeO3", "face": "001", "first": "AgTa0.5Nb0.5O3", "second": "BaGeO3"}, "method": "PAW at 520 eV. Each layer is relaxed in r²SCAN as a strained bulk crystal. Its band edges are those of a dielectric-dependent hybrid, which is PBE0 with its share of exact exchange set once to the inverse of the layer's electronic permittivity in r²SCAN. r²SCAN adds the shifts from a finer k-mesh and from spin–orbit coupling. The potentials at the atoms of an r²SCAN superlattice line up the two layers, whose middles are held while the interfaces relax, and the barriers are the mean of its two interfaces'.", "check_against_measurements": {"summary": "The barrier for holes was compared with five measured junctions (Schafranek et al., 2011; Treske et al., 2015; Baniecki et al., 2017; Kim et al., 2019; Hoffmann et al., 2026), which are too few for a verdict. Two of the five are photoemission values that their authors think 0.3 and 0.4 eV too small, and two more junctions were left out since laboratories disagree. Its mean error was 0.58 eV in a value, more than the measured values' mean size of 0.34 eV, and 0.43 eV in a change between two junctions, which beats predicting no change (0.73 eV) only through one of the five. Two barriers calculated as 1.1 eV were measured as 0.16 and 0.30 eV, and one calculated as −0.54 eV as 0.15 eV. HSE06, which hadn't been chosen beforehand, did better on the same five, with 0.37 eV in a value and 0.16 eV in a change. The barrier for electrons did worse than predicting no change, with a mean error of 1.2 eV on six junctions, whose values were derived from valence offsets and gaps, or from tunnelling fits that their authors call underestimates (Kim et al., 2017 and 2019; Cho et al., 2021). Alloys and the gaps are unchecked.", "properties": {"barrier for holes": {"bar": "missed, with too few cases, an error in a change of 0.43 eV, against a bar of 0.35 and 0.73 for predicting no change, and an error in a value of 0.58 eV, against a bar of 0.17", "least_change_taken_as_resolved": "0.75 eV"}}, "failed": {"barrier for electrons": "an error in a change of 0.83 eV, against a bar of 0.13 and 0.27 for predicting no change"}}, "no_result": "A layer has next to no gap in r²SCAN, so it has no permittivity to set the hybrid by.", "run_times": ["r²SCAN relaxation of a strained layer in the DFT code, 4 runs (20 atoms): 23 to 42 s each on 16 vCPUs (AMD EPYC, Intel Xeon).", "r²SCAN bands and permittivity of a strained layer in the DFT code (20 atoms): 88 s on 16 vCPUs (AMD EPYC).", "r²SCAN bands and permittivity of a strained layer in the DFT code, with no result: 7 s on 16 vCPUs (AMD EPYC).", "r²SCAN relaxation of the superlattice (120 atoms): 523 s on 16 vCPUs (Intel Xeon)."]}